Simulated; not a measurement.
{"material": "amorphous Si₈₁Na₁₁B₈ oxide", "family": "silicate glasses and oxynitrides", "design": {"base": "Si", "second": "B", "second_percent": 8, "third": "Na", "third_percent": 11, "fourth": null, "fourth_percent": 0, "nitrogen": 0}, "nominal_atomic_percent": {"B": 2.86, "Na": 3.94, "O": 64.22, "Si": 28.98}, "method": "One cell of this glass, which learned potentials quenched from the melt and DFT then relaxed. One cell's values scatter about the glass's. Springs kept the hot anions from pairing. So fast a quench leaves more disorder than a real glass has, and the composition may really crystallise or unmix. VASP then calculated the cells in r²SCAN+rVV10 at one k-point, without spin. A cell counts as relaxed if no force is over 0.15 eV/Å. A learned potential proposes how the ions follow a strain or a field, and directions in which it slides are pinned. That can leave one cell's modulus a fifth too high. The moduli are Voigt's averages, an upper bound. Neighbours are counted within 1.32 times the cation's usual distance to its three nearest anions, and their means are over the cations. The mean bond length averages each kind of bond's median. The formation energy is from the elements' crystals and molecules, whose runs had their own cutoff and k-meshes, with no correction. The electrons' responses are plain r²SCAN's. The spectrum is of independent electrons on a finer mesh, with the empty bands raised by HSE06's shift. Tauc's line is fitted where α is 30,000 to 200,000 per cm, and no gap is given where it ends well below the cells' lowest transitions. The index is at 633 nm, from ε∞ in a finite field, with that spectrum's dispersion.", "check_against_measurements": {"summary": "Against measurements on dense films and bulk glasses of oxides and oxynitrides, this method's mean error, and its root-mean-square error in a change, were: density 1% low and 5% (45 cases); Young's modulus 18% low and 21% (29 cases); index 1% high and 3% (34 cases); dielectric constant κ 3% low and 37% (76 cases); Tauc gap 13% low and 23% (31 cases, and 1 with no value). Over amorphous materials of all sorts, they were 1% high and 2% for 50 bond lengths, and 1% high and 13% for 53 coordination numbers. No formation energy or thermal conductivity was compared.", "properties": {"density": {"bar": "met", "least_change_taken_as_resolved": "12%"}, "Young's modulus": {"bar": "missed, with an error in a change of 21% (23% among films), against a bar of 11% and 64% for predicting no change", "least_change_taken_as_resolved": "26%"}, "refractive index": {"bar": "missed, with an error in a change of 4.1% among films, against a bar of 3.5% and 19% for predicting no change", "least_change_taken_as_resolved": "7%"}, "dielectric constant κ": {"bar": "missed, with an error in a change of 37% (45% among films), against a bar of 15% and 90% for predicting no change", "least_change_taken_as_resolved": "57%"}, "Tauc gap": {"bar": "missed, with an error in a change of 23%, against a bar of 9% and 39% for predicting no change", "least_change_taken_as_resolved": "26%"}, "mean bond length": {"bar": "missed, with an error in a change of 2.7% among films, against a bar of 2% and 22% for predicting no change", "least_change_taken_as_resolved": "4%"}, "mean coordination number": {"bar": "missed, with an error in a change of 13% (15% among films), against a bar of 10% and 69% for predicting no change", "least_change_taken_as_resolved": "17%"}}}, "atoms_in_the_cell": {"B": 3, "Na": 5, "O": 65, "Si": 29}, "density_g_per_cm3": 2.285, "youngs_modulus_gpa": 65.617, "mean_coordination": 4.054, "mean_bond_length_angstrom": 1.736, "formation_energy_ev_per_atom": -2.882, "static_dielectric_constant": 4.477, "refractive_index": 1.481, "tauc_gap_ev": 7.134, "bulk_modulus_gpa": 50.361, "shear_modulus_gpa": 25.575, "electronic_dielectric_constant": 2.17, "hse06_gap_between_levels_at_gamma_ev": 5.458, "failures": [], "structure_from_the_learned_potential": {"cubic_cell_side_angstrom": 11.303, "positions_angstrom": {"B": [[5.511, 6.15, 4.339], [0.308, 1.945, 9.579], [8.785, 2.402, 0.368]], "Na": [[6.637, 0.313, 0.661], [2.22, 6.928, 3.126], [10.813, 1.226, 4.621], [7.211, 8.6, 0.478], [7.423, 5.339, 0.936]], "O": [[4.043, 3.31, 2.073], [6.506, 7.294, 8.228], [8.388, 7.067, 10.089], [2.793, 9.361, 5.968], [9.439, 6.811, 1.091], [5.949, 8.414, 5.899], [3.621, 8.1, 11.027], [4.2, 5.973, 4.784], [10.713, 8.241, 10.468], [9.017, 3.637, 11.099], [7.535, 9.407, 4.108], [0.801, 10.366, 10.053], [3.261, 10.805, 10.519], [4.058, 7.046, 7.167], [2.723, 10.971, 3.861], [0.107, 3.177, 10.095], [6.43, 5.178, 4.625], [0.446, 10.554, 5.247], [8.501, 5.89, 3.185], [9.391, 10.402, 9.816], [8.12, 10.296, 1.65], [3.654, 5.947, 1.387], [7.975, 0.866, 8.38], [8.708, 2.983, 7.096], [3.783, 3.36, 9.219], [8.431, 5.294, 8.211], [9.885, 10.515, 3.777], [10.983, 9.354, 8.009], [8.821, 2.265, 1.708], [5.559, 9.92, 0.05], [6.293, 2.97, 8.344], [5.938, 6.75, 0.338], [5.869, 7.269, 3.643], [6.631, 1.554, 6.199], [8.521, 1.328, 10.874], [10.921, 4.466, 7.297], [4.54, 0.672, 2.238], [11.126, 5.853, 3.043], [0.3, 6.913, 7.517], [11.111, 4.017, 1.249], [4.682, 9.355, 7.949], [10.419, 8.364, 5.594], [2.119, 5.372, 6.376], [8.933, 5.21, 5.679], [1.716, 5.032, 8.895], [10.068, 8.208, 3.164], [2.452, 4.063, 0.047], [4.176, 2.134, 6.989], [1.562, 1.44, 9.583], [1.146, 8.779, 3.856], [4.663, 4.619, 7.03], [4.584, 11.164, 6.076], [9.027, 7.73, 7.626], [2.601, 10.973, 8.003], [3.973, 5.771, 10.084], [6.39, 2.459, 2.318], [3.346, 9.749, 1.607], [4.761, 2.05, 4.416], [7.895, 0.728, 3.685], [5.001, 9.736, 3.672], [10.527, 1.281, 9.046], [8.151, 3.353, 4.025], [1.905, 4.547, 2.663], [10.623, 5.62, 10.427], [11.137, 3.219, 3.829]], "Si": [[10.592, 4.14, 11.065], [10.793, 9.595, 9.588], [10.532, 8.078, 7.138], [9.109, 0.654, 9.506], [4.868, 2.146, 2.803], [0.286, 4.276, 2.8], [8.364, 10.489, 3.173], [4.74, 3.298, 7.943], [7.405, 2.109, 7.507], [3.915, 10.59, 2.833], [3.657, 10.234, 7.039], [10.834, 9.248, 4.278], [5.045, 1.379, 5.863], [9.829, 6.734, 2.69], [9.832, 6.967, 10.841], [2.087, 11.196, 9.526], [4.406, 6.709, 0.062], [0.933, 5.432, 7.529], [9.299, 4.493, 7.086], [1.849, 9.954, 4.778], [6.096, 8.752, 4.318], [3.713, 5.717, 6.335], [7.844, 2.162, 2.996], [5.345, 8.008, 7.342], [3.028, 4.449, 1.523], [8.025, 4.917, 4.386], [2.931, 4.573, 9.878], [4.032, 9.643, 0.094], [8.033, 6.843, 8.509]]}}, "structure_relaxed_by_dft": {"cubic_cell_side_angstrom": 11.331, "positions_angstrom": {"B": [[5.514, 6.419, 4.278], [0.409, 1.974, 9.595], [8.738, 2.616, 0.204]], "Na": [[6.778, 0.218, 0.57], [2.116, 6.82, 3.174], [10.776, 1.093, 4.505], [7.094, 8.493, 0.83], [7.53, 5.307, 0.759]], "O": [[4.227, 3.388, 2.124], [6.584, 7.268, 8.178], [8.363, 6.872, 10.141], [2.752, 9.359, 6.219], [9.503, 6.817, 1.056], [6.025, 8.587, 5.919], [3.586, 8.105, 11.25], [4.19, 6.175, 4.678], [10.626, 8.296, 10.464], [9.109, 3.7, 10.762], [7.546, 9.703, 4.099], [0.783, 10.378, 10.183], [3.231, 10.778, 10.806], [4.164, 7.088, 7.117], [2.579, 10.936, 4.117], [0.245, 3.29, 9.876], [6.457, 5.5, 4.638], [0.332, 10.445, 5.441], [8.536, 5.794, 3.053], [9.404, 10.491, 9.821], [8.267, 10.257, 1.578], [3.489, 5.898, 1.45], [8.039, 1.013, 8.466], [8.821, 2.971, 6.979], [3.952, 3.501, 9.167], [8.524, 5.299, 8.076], [10.041, 10.376, 3.69], [11.065, 9.43, 8.059], [8.443, 2.864, 1.5], [5.469, 9.911, 0.536], [6.406, 3.134, 8.179], [5.868, 6.65, 0.529], [5.853, 7.568, 3.609], [6.693, 1.458, 6.215], [8.644, 1.373, 10.981], [11.013, 4.544, 7.176], [3.989, 0.749, 2.29], [11.202, 5.706, 2.856], [0.356, 6.98, 7.58], [11.112, 3.884, 1.036], [4.766, 9.34, 8.067], [10.303, 8.306, 5.696], [2.141, 5.513, 6.291], [8.98, 5.154, 5.533], [1.824, 5.055, 8.814], [10.137, 8.022, 3.281], [2.571, 3.968, 11.313], [4.255, 2.151, 7.011], [1.631, 1.419, 9.769], [1.151, 8.653, 4.105], [4.659, 4.644, 6.831], [4.577, 11.164, 6.229], [9.124, 7.802, 7.855], [2.701, 10.979, 8.251], [3.933, 5.868, 10.17], [6.305, 1.877, 2.309], [3.163, 9.651, 1.876], [4.785, 1.95, 4.45], [8.423, 0.876, 3.446], [5.005, 10.046, 3.783], [10.635, 1.297, 9.124], [7.751, 3.403, 3.946], [1.845, 4.176, 2.577], [10.764, 5.705, 10.384], [10.875, 3.085, 3.593]], "Si": [[10.69, 4.169, 10.865], [10.799, 9.665, 9.631], [10.584, 8.128, 7.241], [9.19, 0.732, 9.56], [4.776, 2.037, 2.825], [0.2, 4.091, 2.613], [8.542, 10.558, 3.081], [4.827, 3.4, 7.837], [7.496, 2.157, 7.448], [3.712, 10.645, 3.004], [3.69, 10.235, 7.227], [10.845, 9.113, 4.377], [5.086, 1.319, 5.913], [9.891, 6.622, 2.635], [9.847, 6.966, 10.828], [2.117, 11.188, 9.75], [4.339, 6.688, 0.202], [0.994, 5.502, 7.487], [9.391, 4.495, 6.954], [1.766, 9.881, 5.035], [6.118, 9.019, 4.345], [3.744, 5.821, 6.228], [7.799, 2.219, 2.862], [5.438, 8.056, 7.337], [3.038, 4.331, 1.51], [7.954, 4.961, 4.309], [3.0, 4.609, 9.863], [3.944, 9.618, 0.402], [8.089, 6.796, 8.526]]}}, "run_times": ["melt and quench on the learned potential PET-MAD-S 1.6 (with VASP's single points, to correct its pressure), 6 runs (98 to 102 atoms): 5,815 to 9,547 s each on 4 vCPUs (AMD EPYC).", "r²SCAN+rVV10 relaxation in VASP, 6 runs (98 to 102 atoms): 275 to 2,657 s each on 16 vCPUs (AMD EPYC, Intel Xeon).", "r²SCAN response to a field in VASP, 4 runs (98 to 102 atoms): 1,157 to 1,918 s each on 16 vCPUs (AMD EPYC).", "r²SCAN response to a field in VASP (again, by damped steps, as the Born charges had missed their sum rule), 3 runs (99 to 102 atoms): 965 to 1,435 s each on 16 vCPUs (Intel Xeon).", "r²SCAN+rVV10 force constants in VASP, 4 runs (98 to 102 atoms): 546 to 1,412 s each on 16 vCPUs (AMD EPYC, Intel Xeon).", "r²SCAN+rVV10 elastic constants in VASP, 6 runs (98 to 102 atoms): 1,599 to 2,388 s each on 16 vCPUs (AMD EPYC, Intel Xeon).", "HSE06 levels in VASP, 4 runs (98 to 102 atoms): 125 to 173 s each on 16 vCPUs (AMD EPYC).", "r²SCAN optical spectrum in VASP, 4 runs (98 to 102 atoms): 533 to 931 s each on 16 vCPUs (AMD EPYC)."]}